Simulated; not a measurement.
{"formula": "La3CuGeSe7", "space_group": "P6_3", "property": "the gap and the moments in a hybrid functional", "method": {"name": "a hybrid functional, starting from the crystal as relaxed in r²SCAN+rVV10", "program": "dft", "settings": {"hybrid": "B3LYP"}, "run_in": "B3LYP", "as_run": ["The DFT code calculated the crystal as relaxed in r²SCAN+rVV10, with no atom moved, in B3LYP, which has 20% exact exchange at every range, with parameters fitted to molecules."], "in_general": "Bands and any moments are made self-consistent in the hybrid from the ground state's magnetic order, with atoms held and without spin–orbit coupling. The less a crystal screens, the more exact exchange it needs. In our tests against 125 nonmagnetic solids' measured gaps, HSE06 was mostly nearer where PBE0 gave under 5 eV, which averaged 0.5 too wide. PBE0 was nearer above. Beyond 6.5 eV both fell short. The DFT code gives the levels and the moments, and our own scripts find the band edges among them."}, "notes": ["The DFT code calculated the crystal as relaxed in r²SCAN+rVV10, with no atom moved, in B3LYP, which has 20% exact exchange at every range, with parameters fitted to molecules."], "values": {"band_gap_by_B3LYP_in_eV": 2.52}, "structure": {"cell": {"a": 10.718, "c": 6.154}, "sites": [["La", "6c", 0.1306, 0.3562, 0], ["Cu", "2a", 0, 0, 0.0274], ["Ge", "2b", "1/3", "2/3", 0.4147], ["Se", "2b", "1/3", "2/3", 0.7924], ["Se", "6c", 0.0926, 0.2524, 0.5165], ["Se", "6c", 0.1006, 0.5797, 0.2644]], "relaxed_in": "r²SCAN+rVV10", "starting_structure": "a measured one from the Crystallography Open Database"}, "notes_on_the_results": {"notes": ["Band gap (B3LYP): 2.52 eV, indirect, from a point near k = (0, 0, 0.14) to a point near k = (0, 0, 0.35). At their nearest, the two edges' k-points lie 0.21 Å⁻¹ apart. The least direct gap is 2.58 eV, at a point near k = (0, 0, 0.32). r²SCAN+rVV10's own gap is 1.53 eV, and its least direct gap is 1.57 eV. Here k is in the reciprocal axes of the conventional cell."]}, "run_times": {"this_calculation": ["B3LYP single point with band energies (24 atoms, 36 k-points, bands at 6 k-points): 2.8 min on 32 vCPUs (AMD EPYC)."]}}